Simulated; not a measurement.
{"formula": "Mg3In3Sn2", "space_group": "Pmmm", "property": "relaxed structure and formation energy", "method": {"name": "r²SCAN", "program": "dft", "known_error": "On alloys and other crystals with few anions or none in our tests, it missed measured formation enthalpies by 0.05 eV per atom and volumes by 1.5% on average. Its competing phases and elements may have used any of our builds. Put on one zero, their energies agreed within 0.13 meV per atom in nine of ten, but about one magnetic run in fifty ended in another state."}, "notes": ["A learned potential took the relaxation's first steps, and DFT finished it. No distortion of lower symmetry was looked for, except any that an order of spins or orbitals brings, so the crystal may be unstable against one.", "The values with spin–orbit coupling rest on a further run, with no atom moved. All the others leave it out.", "The hull is built from a list of measured and predicted phases of these elements, in the same method. Most of those were relaxed by a learned potential and then loosely by DFT, which in a few left the potential's cell as it was.", "The states at the Fermi level are averaged over about 0.1 eV.", "A label such as Mg1 counts that element's sites, in the structure's order.", "The formation energy is relative to hcp Mg, tetragonal In and grey Sn.", "Our list of phases has no other structure of this formula, so none was compared.", "r²SCAN puts grey tin, the reference for Sn, about 0.1 eV per atom too far below white tin, the metal (against the real difference in Mehl et al., arXiv:2010.07168). So a metal's formation energy can be about 0.1 eV too high for each Sn atom, as our fit to measured intermetallics also finds, with a wide scatter. That changes its energy above the hull only where elemental Sn is a competing phase."], "values": {"formation_energy_eV_per_atom": -0.066, "energy_above_hull_meV_per_atom": 81, "cohesive_energy_eV_per_atom": 2.42, "band_gap_eV": 0.0, "states_at_fermi_level_per_eV_per_atom": 0.4, "unenhanced_sommerfeld_coefficient_mJ_per_K2_per_mol_of_atoms": 0.94, "density_g_per_cm3": 5.68, "volume_Å3_per_atom": 23.94, "magnetic_order": "none", "formation_energy_with_spin_orbit_eV_per_atom": -0.066, "band_gap_with_spin_orbit_eV": 0.0, "states_at_fermi_level_with_spin_orbit_per_eV_per_atom": 0.4, "dimensions_of_bonding": 3, "is_polar": false, "nearest_neighbours_Å": {"In–In": 3.15, "Mg–In": 3.15, "Mg–Sn": 3.16}, "neighbours": {"Mg1": "4 In at 3.15 Å, 4 Sn at 3.16 Å and 4 Mg at 3.31 Å [cuboctahedron]", "Mg2": "4 Sn at 3.16 Å, 6 In (2 at 3.25, 2 at 3.26 and 2 at 3.32 Å) and 2 Mg at 3.31 Å", "In1": "4 In at 3.15 Å, 4 Mg at 3.32 Å and 4 Sn at 3.35 Å [cuboctahedron]", "In2": "8 Mg (4 at 3.15 and 4 at 3.25 Å) and 4 Sn at 3.22 Å [cuboctahedron]", "In3": "4 In at 3.15 Å, 4 Mg at 3.26 Å and 4 Sn at 3.41 Å [cuboctahedron]", "Sn": "6 Mg at 3.16 Å and 6 In (2 at 3.22, 2 at 3.35 and 2 at 3.41 Å) [cuboctahedron]"}, "lowest_mixture_of_other_formulas": [{"formula": "Mg2Sn", "space_group": "Fm-3m", "share_of_atoms": 0.562, "formation_energy_eV_per_atom": -0.26, "structure_is_from": "the Materials Project"}, {"formula": "In", "share_of_atoms": 0.375}, {"formula": "Sn", "share_of_atoms": 0.062}], "energy_above_that_mixture_meV_per_atom": 81}, "structure": {"cell": {"a": 4.367, "b": 4.554, "c": 9.631}, "sites": [["Mg", "1a", 0, 0, 0], ["Mg", "2r", 0, 0.5, 0.2494], ["In", "1c", 0, 0, 0.5], ["In", "1f", 0.5, 0.5, 0], ["In", "1h", 0.5, 0.5, 0.5], ["Sn", "2s", 0.5, 0, 0.2366]], "relaxed_in": "r²SCAN", "before_relaxation": {"source": "a calculated one from the Alexandria database", "space_group": "Pmmm", "cell": {"a": 4.539, "b": 4.622, "c": 9.338}, "sites": [["Mg", "1a", 0, 0, 0], ["Mg", "2r", 0, 0.5, 0.2497], ["In", "1c", 0, 0, 0.5], ["In", "1f", 0.5, 0.5, 0], ["In", "1h", 0.5, 0.5, 0.5], ["Sn", "2s", 0.5, 0, 0.2398]]}}, "notes_on_the_results": {"notes": ["The relaxed crystal is itself among the listed phases, one from Alexandria.", "No lower state came from starting with parallel or opposed spins."]}, "run_times": {"relaxation_and_ground_state": ["The learned potential PET-MAD, first guess at the structure, which DFT may not use (8 atoms): 12 s on 4 vCPUs (Intel Xeon).", "r²SCAN single point, 8 runs (8 atoms): from 6 s (168 k-points, light settings) to 20 s (168 k-points, spin-polarised, light settings) on 4 vCPUs (AMD EPYC), summing to 97 s.", "r²SCAN single point, 4 runs (16 atoms, spin-polarised, light settings): from 8 s (84 k-points) to 10 s (96 k-points) on 16 vCPUs (AMD EPYC), summing to 35 s.", "r²SCAN relaxation, 2 runs (8 atoms): 8 s (196 k-points, 7 steps) and 16 s (486 k-points, 5 steps) on 16 vCPUs (AMD EPYC).", "r²SCAN single point with band energies (8 atoms, 252 k-points, bands at 228 k-points): 10 s on 16 vCPUs (AMD EPYC).", "r²SCAN single point with density of states (8 atoms, 147 k-points, 1,176-point k-mesh for the density of states): 11 s on 16 vCPUs (AMD EPYC).", "r²SCAN+SOC single point with density of states (8 atoms, 147 k-points, 1,176-point k-mesh for the density of states): 34 s on 16 vCPUs (AMD EPYC).", "Together these used 38 vCPU-minutes."]}}